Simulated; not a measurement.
{"formula": "Y2MgIn9", "space_group": "P4/mmm", "property": "Bader charges", "method": {"name": "r²SCAN, with Bader's analysis of the density", "program": "our DFT code", "known_error": "In our tests on over 100 crystals, our DFT code's and VASP's mean charges of an element differed by 0.01 e in the median, and by about 0.3 e at most, in perchlorates, where our DFT code's match a calculation with all the electrons."}, "notes": ["A Bader charge is not an oxidation state: in a salt it's usually smaller, and in an alloy it also counts how the atoms share the space.", "Our own script averages the atoms' charges, and gives any maximum of the density on a bond between two like atoms of a non-metal or metalloid to those atoms.", "Electrons between the atoms, as in an electride, count as an atom's unless the density has a maximum there."], "values": {"mean_charges_e": {"Y": 1.47, "Mg": 1.5, "In": -0.49}, "mean_basin_volumes_Å3": {"Y": 17.4, "Mg": 7.8, "In": 27.9}}, "structure": {"cell": {"a": 4.603, "c": 13.843}, "sites": [["Y", "2g", 0, 0, 0.3338], ["Mg", "1a", 0, 0, 0], ["In", "1c", 0.5, 0.5, 0], ["In", "2e", 0, 0.5, 0.5], ["In", "2h", 0.5, 0.5, 0.3343], ["In", "4i", 0, 0.5, 0.1612]], "relaxed_in": "r²SCAN", "starting_structure": "a calculated one from the Alexandria database"}, "ground_state": {"method": "r²SCAN", "program": "our DFT code", "energy_above_hull_meV_per_atom": 26, "magnetic_order": "none"}, "run_times": {"this_property": ["Our DFT code, r²SCAN single point with Bader charges (12 atoms, 324 k-points): 31 s on 4 vCPUs (AMD EPYC)."]}}